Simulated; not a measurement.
{"formula": "La3Au4In2", "space_group": "C2/m", "property": "plasma frequency and Fermi velocity", "method": {"name": "r²SCAN", "program": "The DFT code and BoltzTraP2 26.3.1", "known_error": "In our tests on 28 metals, its plasma frequencies missed the measured ones by 13% in the median and were mostly too high, most of all in the magnets Fe and FeSn, at 1.7 and 2.6 times the measured."}, "notes": ["BoltzTraP2 interpolated the bands from 713 irreducible k-points. The sums over the Fermi surface are at 300 K, without spin–orbit coupling. The plasma frequency is Drude's, unscreened. All electrons are taken to have one mean free path λ, which isn't calculated. Correlations that make electrons heavier are left out."], "values": {"plasma_frequency_eV": 3.4, "rms_fermi_velocity_1e5_m_per_s": 4.18, "resistivity_times_mean_free_path_1e-16_ohm_m2": 19.9, "lowest_plasma_frequency_eV": 2.93, "highest_plasma_frequency_eV": 3.88, "resistivity_times_mean_free_path_along_best_axis_1e-16_ohm_m2": 16.9, "resistivity_times_mean_free_path_along_worst_axis_1e-16_ohm_m2": 24.1}, "structure": {"cell": {"a": 11.553, "b": 4.753, "c": 9.146, "beta": 115.5}, "sites": [["La", "2a", 0, 0, 0], ["La", "4i", 0.3572, 0, 0.3113], ["Au", "4i", 0.0782, 0, 0.4102], ["Au", "4i", 0.2806, 0, 0.9386], ["In", "4i", 0.3477, 0, 0.6794]], "relaxed_in": "r²SCAN", "starting_structure": "a calculated one from the Alexandria database"}, "ground_state": {"method": "r²SCAN", "program": "dft", "energy_above_hull_meV_per_atom": 22, "magnetic_order": "none"}, "notes_on_the_results": {"notes": ["The plasma frequency is 3.88 eV along b, 3.31 at 15° from a and 2.93 at 15° from the normal to the ab plane, with a root mean square of 3.40. On their own k-mesh, these sums have 0.64 states per eV and atom at the Fermi level.", "The resistivity times λ is 16.9 × 10⁻¹⁶ Ω m² along b, 20.0 at 4° from a and 24.1 at 4° from the normal to the ab plane, with a harmonic mean of 19.9."]}, "run_times": {"this_property": ["r²SCAN single point with band energies, 5 runs (9 atoms, 192 k-points): from 14 s (bands at 104 k-points) to 26 s (bands at 713 k-points) on 16 vCPUs (AMD EPYC), summing to 1.7 min.", "BoltzTraP2, band interpolation and Boltzmann transport, 3 runs (9 atoms, 6 bands): from 3 s (104 irreducible k-points) to 6 s (713 irreducible k-points) on 4 vCPUs (AMD EPYC), summing to 13 s.", "Together these used 29 vCPU-minutes."]}}